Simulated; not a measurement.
{"title": "On chlorinated monoclinic HfO₂(-111), with 9.2 Cl per nm², one Hf atom takes 1 CH₃ in exchange for the surface's halide", "sort": "ligand exchange", "process": "A model of a step in thermal atomic layer etching. Materials and reagents are varied systematically, so this pair needn't be a known or workable etch.", "surface": "chlorinated monoclinic HfO₂(-111), with 9.2 Cl per nm². The reacting atom is one of the top Hf atoms, chosen for its bonds to Cl. As prepared it has 4 O and 3 Cl as neighbours, of which no Cl is terminal. But the starting surface here is a rebuilt form that a search found, 0.76 eV below the prepared one in r²SCAN+rVV10, in which the Hf atom has already come out onto the surface, 3.2 Å from its site, and has 5 Cl and 1 O as neighbours. Some O and Cl have also changed sites.", "notation": "Each energy is that of its equation's right side less the left, so it's negative where energy is released. What isn't in square brackets is a gas.", "series": [{"series": "On chlorides, heavier halides and chlorinated surfaces, a metal atom takes 1 CH₃ in exchange for the surface's halide", "what_changes": "the surface", "here": "chlorinated monoclinic HfO₂(-111), with 9.2 Cl per nm²"}, {"series": "On surfaces of HfO₂ that end in a halide, a metal atom takes 1 CH₃ in exchange for the surface's halide", "what_changes": "the face or the site", "here": "chlorinated monoclinic HfO₂(-111), with 9.2 Cl per nm²"}, {"series": "On chlorinated monoclinic HfO₂(-111), with 9.2 Cl per nm², one Hf atom takes 1 of an anionic ligand in exchange for the surface's halide", "what_changes": "the ligand", "here": "CH₃"}, {"series": "On chlorinated monoclinic HfO₂(-111), with 9.2 Cl per nm², one Hf atom takes one CH₃ after another", "what_changes": "their number", "here": 1}], "method": {"slab": "The slab was cut from the bulk crystal, with 3 trilayers, of which the lowest is held. Some of the top layer's O were each exchanged for two Cl, at places that were sought with the learned potential PET-MAD and ranked in r²SCAN+rVV10. Its back has the same ending, which is held too. For this record DFT relaxed all but the 42 held atoms of the slab's 120 (Hf₃₆O₆₀Cl₂₄), in a periodic cell of 11.87 by 12.09 Å at 114° (1.31 nm²) that is 30 Å high.", "dft": "Plane-wave PAW DFT in our DFT code, with a cutoff of 570 eV (around which the plane waves fade out), the Γ point alone, Gaussian smearing of 0.02 eV and a dipole correction. Each gas is one molecule in a box, at the same cutoff. Structures were converged on r²SCAN+rVV10's own forces, to 0.03 eV/Å unless a doubt says otherwise, by our optimiser, in which a learned potential only chooses the next point. Each energy is then a single point with a search for lower electronic states, magnetic ones included. The values in HSE06-D3(BJ), rev-vdW-DF2, RPBE and ωB97M-V are such single points on r²SCAN+rVV10's structures, and not those methods' own minima or saddles. RPBE has no dispersion term, so can put a state that dispersion binds, as it does a large adsorbed molecule, far too high.", "search": "Each changed surface was searched with the potential PET-MAD-S 1.6, learned from r²SCAN without spin, with D3(BJ) added, in 288 to 528 relaxations from random starts, short hot dynamics, ligands placed anew and hops of anions. Only forms in which every ligand is whole and bonded to the reacting atom, and no other metal atom has moved by over 1.6 Å, were counted. Those counts include a deeper search, from new starts and with more moves of anions, for the starting surface, the surface with 1 CH₃ on its Hf atom and 1 Cl fewer and the surface without its Hf atom and 4 Cl. The prepared surface stays the start unless DFT puts another form over 0.1 eV lower. The vacancy was also searched without the limit on moves, which gained 0.1 eV at most. More starts were then made from these states' forms and their relatives' (with other ligands, or more or fewer, on this slab or a like one), and most were first relaxed and ranked with a second learned potential. Such a start led DFT to the given form of [the starting surface] and [the surface with 1 CH₃ on its Hf atom and 1 Cl fewer]. This record's counts and times leave out that ranking, and the starts that weren't kept. Molecules' shapes and spins were searched with the learned potential OrbMol-v2. DFT relaxed the lowest one or few of each, and its own lowest is given. A lower form may exist."}, "known_errors": ["This sort missed our check against the temperatures at which chlorosilanes and TiCl₄ begin to etch fluoride powders, which tests only an order. Over 17 cases, the energy of an atom's whole removal from one flat face in r²SCAN+rVV10 put 28 of 38 like pairs (74%) in the measured order, where the mark was 75% and chance gives 50%. Those cases rest on seven slabs, and no other ligand or sort of surface was tested.", "A search with twice the effort and another seed led DFT to a form of one of the changed surfaces over 0.1 eV lower in 11 of 46 repeated cases (by up to 1.33 eV). Those repeats were made without any deeper search. On halides, slabs with 1.5 to 2.1 times the atoms changed 12 cases' energies by 0.076 eV on average (2.1% of their mean size), and by at most 0.22. VASP, on the same structures and where it found the same total moments, changed 26 cases' energies by 0.035 eV on average (1.3% of their mean size), and by at most 0.18. A finer k-mesh changed 24 cases' energies by 0.007 eV on average (0.2% of their mean size), and by at most 0.08.", "With two or more ligands on the atom, one search alone can miss a far lower form. ", "Molecules and crystals passed our check of the changes between like cases, against measured or tabulated enthalpies, which include the vibrations that these energies lack. r²SCAN+rVV10's mean errors, with their shares of the enthalpies' mean size, were 0.17 eV (5%) for 19 sublimations of halides, 0.10 eV (9%) for 13 gaseous dimers and adducts, 0.31 eV (33%) for 9 gas reactions that each exchange two to four F for Cl (half of it from InF₃ alone) and 0.33 eV (35%) for 4 reactions that form gaseous acetylacetonates. In the first two groups its values mostly lie above the enthalpies. On r²SCAN+rVV10's structures the four shares were 4, 8, 50 and 52% in HSE06-D3(BJ); 11, 10, 39 and 46% in rev-vdW-DF2; 43, 42, 41 and 53% in RPBE; 4, 5, 35 and 24% in ωB97M-V.", "Energies are electronic ones, extrapolated to no smearing, with no zero-point, thermal or entropy terms and no spin–orbit coupling. They hold for this slab and coverage, and the slab's size wasn't varied for this case.", "These are differences between minima. No barrier was calculated, nor any decomposition of the ligands, and each gas is the one written molecule, though some would condense or form larger ones."], "doubts": ["Its Cl are crowded, as close as about 3 Å, so taking one off also releases strain."], "values": [{"quantity": "energy to take up the last ligand from its acid", "definition": "[the starting surface] + CH₄ → [the surface with 1 CH₃ on its Hf atom and 1 Cl fewer] + HCl", "eV": {"r²SCAN+rVV10": 2.01, "HSE06-D3(BJ)": 1.97, "rev-vdW-DF2": 1.96, "RPBE": 1.95, "ωB97M-V": 1.94}, "agreement": "The 4 methods with dispersion agree on the sign, and span 0.07 eV, or 3% of r²SCAN+rVV10's value. RPBE, without dispersion, has the same sign as r²SCAN+rVV10."}, {"quantity": "energy for the atom to leave with its ligands", "definition": "[the surface with 1 CH₃ on its Hf atom and 1 Cl fewer] → [the surface without its Hf atom and 4 Cl] + HfCl₃(CH₃)", "eV": {"r²SCAN+rVV10": 2.36, "HSE06-D3(BJ)": 2.59, "rev-vdW-DF2": 1.91, "RPBE": 0.08, "ωB97M-V": 2.6}, "agreement": "The 4 methods with dispersion agree on the sign, and span 0.69 eV, or 29% of r²SCAN+rVV10's value. RPBE, without dispersion, has the same sign as r²SCAN+rVV10."}, {"quantity": "energy for the atom to leave as its plain halide", "definition": "[the starting surface] → [the surface without its Hf atom and 4 Cl] + HfCl₄", "eV": {"r²SCAN+rVV10": 2.27, "HSE06-D3(BJ)": 2.53, "rev-vdW-DF2": 1.85, "RPBE": 0.02, "ωB97M-V": 2.51}, "agreement": "The 4 methods with dispersion agree on the sign, and span 0.68 eV, or 30% of r²SCAN+rVV10's value."}, {"quantity": "energy of the whole removal from this site", "definition": "[the starting surface] + CH₄ → [the surface without its Hf atom and 4 Cl] + HfCl₃(CH₃) + HCl", "eV": {"r²SCAN+rVV10": 4.37, "HSE06-D3(BJ)": 4.56, "rev-vdW-DF2": 3.88, "RPBE": 2.03, "ωB97M-V": 4.54}, "agreement": "The 4 methods with dispersion agree on the sign, and span 0.68 eV, or 16% of r²SCAN+rVV10's value. RPBE, without dispersion, has the same sign as r²SCAN+rVV10."}], "notes": ["Around the vacancy, 1 of the surface's own O has changed site. That state's energy includes this, on which the methods can differ much."], "states": {"about": "All of these are r²SCAN+rVV10's, unless a key names another method. An atom's number is its place in the cell, and a bonded neighbour is any atom within about 1.3 times the sum of the covalent radii. A slab's gap and edges are those of the whole thin slab at its k-points, surface states and underside included, so they aren't the material's own. Where a molecule has no bound empty level, its LUMO is a state of its box. The dipole is the whole cell's, and is positive where its positive end is on top. Numbers differ from state to state. Positions are those of the reacting atom, its ligands and their bonded neighbours, or of the atoms around a vacancy, with the vacuum along +z.", "each": [{"state": "the starting surface", "formula": "Hf₃₆O₆₀Cl₂₄", "other_starts_relaxed_by_dft_lie_higher_by_eV": [0.72, 0.72, 0.75, 0.76], "bonded_neighbours_Å": {"Hf107": "O104 2.06, Cl109 2.29, Cl110 2.34, Cl120 2.50, Cl114 2.52, Cl116 2.86"}, "bonds_that_tie_it_to_the_surface_Å": {"Hf107": [2.06, 2.5, 2.52, 2.86]}, "bader_charges_e": {"Hf107": 2.5}, "gap_eV": {"r²SCAN+rVV10": 3.55, "HSE06-D3(BJ)": 4.51}, "band_edges_from_the_vacuum_eV": {"r²SCAN+rVV10": {"highest_filled": -7.9, "lowest_empty": -4.36}, "HSE06-D3(BJ)": {"highest_filled": -8.5, "lowest_empty": -4.0}}, "dipole_e_Å": -0.1, "positions_Å": "O104 6.71 9.08 15.71; Hf107 6.29 8.54 17.65; Cl109 7.94 8.76 19.23; Cl110 4.61 7.65 19.00; Cl114 7.03 6.25 16.92; Cl116 3.93 8.69 16.04; Cl120 5.54 10.93 17.63"}, {"state": "the surface with 1 CH₃ on its Hf atom and 1 Cl fewer", "formula": "Hf₃₆CH₃O₆₀Cl₂₃", "other_starts_relaxed_by_dft_lie_higher_by_eV": [0.68, 0.75, 0.75, 0.95, 0.99, 0.99, 0.99], "bonded_neighbours_Å": {"Hf107": "O104 2.07, C120 2.15, Cl110 2.34, Cl119 2.51, Cl113 2.52, Cl115 2.92"}, "bonds_that_tie_it_to_the_surface_Å": {"Hf107": [2.07, 2.51, 2.52, 2.92]}, "ligands'_bonds_to_metal_atoms_Å": ["CH₃: C120–Hf107 2.15"], "rise_from_its_starting_place_Å": 0.0, "bader_charges_e": {"Hf107": 2.45, "C120": -0.55, "sum over the ligands": -0.46}, "gap_eV": {"r²SCAN+rVV10": 3.31, "HSE06-D3(BJ)": 4.26}, "band_edges_from_the_vacuum_eV": {"r²SCAN+rVV10": {"highest_filled": -7.49, "lowest_empty": -4.18}, "HSE06-D3(BJ)": {"highest_filled": -8.08, "lowest_empty": -3.82}}, "dipole_e_Å": 0.02, "positions_Å": "O104 6.71 9.07 15.69; Hf107 6.34 8.54 17.65; Cl110 4.68 7.70 19.08; Cl113 7.06 6.24 16.93; Cl115 3.90 8.72 16.06; Cl119 5.58 10.94 17.63; C120 7.95 8.71 19.07; H121 8.94 8.50 18.67; H122 7.97 9.70 19.54; H123 7.74 7.97 19.86"}, {"state": "CH₄", "formula": "CH₄", "bonded_neighbours_Å": {"H1": "C2 1.09"}, "bader_charges_e": {"H1": -0.01, "C2": 0.02}}, {"state": "HCl", "formula": "HCl", "bonded_neighbours_Å": {"H1": "Cl2 1.28"}, "bader_charges_e": {"H1": 0.29, "Cl2": -0.29}}, {"state": "the surface without its Hf atom and 4 Cl", "formula": "Hf₃₅O₆₀Cl₂₀", "other_starts_relaxed_by_dft_lie_higher_by_eV": [0.0, 0.34, 0.34, 0.5], "bonded_neighbours_Å": {"Cl115": "Hf94 2.48, Hf101 2.60", "O104": "Hf88 1.93, Hf101 1.98", "Hf101": "O104 1.98, O98 1.98, O77 2.00, O93 2.15, O87 2.29, Cl115 2.60", "Hf94": "O99 2.06, O85 2.11, O82 2.12, O93 2.16, O73 2.22, Cl115 2.48, Cl111 2.68", "Cl108": "Hf59 2.53, Hf89 2.55", "Cl109": "Hf95 2.54, Hf100 2.62", "Hf89": "O105 2.04, O80 2.05, O85 2.20, O83 2.25, O71 2.34, Cl114 2.38, Cl108 2.55", "Hf88": "O104 1.93, O84 2.08, O92 2.14, O79 2.20, O72 2.24, O87 2.26, Cl113 2.69"}, "gap_eV": {"r²SCAN+rVV10": 3.48, "HSE06-D3(BJ)": 4.45}, "dipole_e_Å": 0.34, "positions_Å": "Hf88 2.24 9.04 14.48; Hf89 7.80 5.41 14.71; Hf94 8.46 9.37 14.71; Hf101 5.12 10.62 14.81; O104 3.85 9.27 15.52; Cl108 5.81 6.82 13.96; Cl109 3.71 5.14 16.27; Cl115 6.57 9.03 16.29"}, {"state": "HfCl₃(CH₃)", "formula": "HfCH₃Cl₃", "bonded_neighbours_Å": {"Hf1": "C5 2.15, Cl2 2.31, Cl4 2.31, Cl3 2.31"}, "bader_charges_e": {"Hf1": 2.34, "Cl2": -0.62, "Cl3": -0.62, "Cl4": -0.62, "C5": -0.53}, "homo_lumo_gap_eV": {"r²SCAN+rVV10": 5.2, "HSE06-D3(BJ)": 6.17}, "positions_Å": "Hf1 7.83 9.10 7.87; Cl2 6.09 9.41 6.39; Cl3 7.81 10.60 9.63; Cl4 9.89 8.94 6.84; C5 7.49 7.17 8.76; H6 6.52 7.14 9.28; H7 7.48 6.38 8.00; H8 8.27 6.93 9.49"}, {"state": "HfCl₄", "formula": "HfCl₄", "bonded_neighbours_Å": {"Hf1": "Cl5 2.30, Cl4 2.30, Cl2 2.30, Cl3 2.30"}, "bader_charges_e": {"Hf1": 2.39, "Cl5": -0.6}}]}, "run_times": ["r²SCAN+rVV10 relaxation in our DFT code, with the learned potential PET-MAD choosing the steps, 25 runs (115 to 123 atoms): 49 to 161 s each on 16 vCPUs (AMD EPYC, AMD EPYC 9755, Intel Xeon 6975P-C).", "r²SCAN+rVV10 single point in our DFT code, with a search for lower electronic states, 25 runs (115 to 123 atoms): 109 to 507 s each on 16 vCPUs (AMD EPYC, AMD EPYC 9755, Intel Xeon, Intel Xeon 6975P-C).", "search for low forms with the learned potential PET-MAD and D3(BJ), 4 runs (115 to 123 atoms): 1,049 to 2,936 s each on 16 vCPUs (AMD EPYC, Intel Xeon).", "search for low forms with the learned potential PET-MAD and D3(BJ), 3 runs (115 to 120 atoms): 1,703 to 2,134 s each on 32 vCPUs (AMD EPYC, Intel Xeon).", "rev-vdW-DF2 single point in our DFT code, with a search for lower electronic states, 4 runs (115 to 123 atoms): 59 to 204 s each on 16 vCPUs (AMD EPYC, AMD EPYC 9755).", "RPBE single point in our DFT code, with a search for lower electronic states, 4 runs (115 to 123 atoms): 42 to 167 s each on 16 vCPUs (AMD EPYC, AMD EPYC 9755).", "HSE06-D3(BJ) single point in our DFT code, with a search for lower electronic states, 2 runs (120 to 123 atoms): 22 to 25 s each on one H100.", "ωB97M-V single point in our DFT code, with a search for lower electronic states, 2 runs (120 to 123 atoms): 77 to 78 s each on one H100.", "search for a molecule's low forms with the learned potential OrbMol-v2, 4 runs (2 to 8 atoms): 9 to 14 s each on 8 vCPUs (AMD EPYC, Intel Xeon).", "r²SCAN+rVV10 relaxation of a molecule in our DFT code, with the learned potential OrbMol-v2 choosing the steps, 4 runs (2 to 8 atoms): 12 to 22 s each on 16 vCPUs (AMD EPYC).", "r²SCAN+rVV10 single point of a molecule in our DFT code, with a search for lower electronic states, 4 runs (2 to 8 atoms): 34 to 84 s each on 8 vCPUs (AMD EPYC).", "rev-vdW-DF2 single point of a molecule in our DFT code, with a search for lower electronic states, 4 runs (2 to 8 atoms): 21 to 45 s each on 8 vCPUs (AMD EPYC).", "RPBE single point of a molecule in our DFT code, with a search for lower electronic states, 4 runs (2 to 8 atoms): 9 to 27 s each on 8 vCPUs (AMD EPYC).", "HSE06-D3(BJ) single point of a molecule in our DFT code, with a search for lower electronic states, 2 runs (2 to 5 atoms): 17 to 21 s each on 8 vCPUs (AMD EPYC).", "ωB97M-V single point of a molecule in our DFT code, with a search for lower electronic states, 2 runs (2 to 5 atoms): 60 to 72 s each on 8 vCPUs (AMD EPYC).", "HSE06-D3(BJ) single point in our DFT code, with a search for lower electronic states (115 atoms): 23 s on one H200.", "ωB97M-V single point in our DFT code, with a search for lower electronic states (115 atoms): 60 s on one H200.", "HSE06-D3(BJ) single point of a molecule in our DFT code, with a search for lower electronic states, 2 runs (5 to 8 atoms): 10 to 12 s each on one H100.", "ωB97M-V single point of a molecule in our DFT code, with a search for lower electronic states, 2 runs (5 to 8 atoms): 16 to 17 s each on one H200.", "HSE06-D3(BJ) single point in our DFT code, with a search for lower electronic states (115 atoms): 547 s on 16 vCPUs (AMD EPYC).", "ωB97M-V single point in our DFT code, with a search for lower electronic states (115 atoms): 2,744 s on 16 vCPUs (AMD EPYC)."]}